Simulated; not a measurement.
{"formula": "Bi12TiO20", "space_group": "I23", "property": "point defect", "of": {"defect": "O vacancy", "site": ["O", "8c", 0.3967, 0.3967, 0.3967]}, "method": {"name": "DD-RSH-CAM supercell at one k-point, with the atoms held where r²SCAN left them after a search in PBEsol, and corrected for its size", "program": "VASP 6.6.1, with our DFT code for the band gap and the permittivities, and pydefect 0.10.1 for the correction", "known_error": "Seven anion vacancies' levels were 0.2 eV from measured ones on average."}, "notes": ["The remaining notes are on the crystal's structure and ground state.", "With spin–orbit coupling a gap in r²SCAN is usually too narrow, so it needn't be nearer the real one than the gap without."], "caution": "Some of these results are doubtful; see the notes after them.", "values": {"host_band_gap_eV": 4.17, "stable_charges": [2, 0], "further_charges_may_be_stable": true, "transition_levels": [{"charges": "+2/0", "above_valence_band_eV": 3.78, "below_conduction_band_eV": 0.39}]}, "structure": {"cell": {"a": 10.216}, "sites": [["Bi", "24f", 0.0159, 0.1769, 0.3189], ["Ti", "2a", 0, 0, 0], ["O", "8c", 0.1932, 0.1932, 0.1932], ["O", "8c", 0.3967, 0.3967, 0.3967], ["O", "24f", 0.0125, 0.3667, 0.7479]], "relaxed_in": "r²SCAN", "starting_structure": "a calculated one from the Materials Project"}, "ground_state": {"method": "r²SCAN", "program": "our DFT code", "energy_above_hull_meV_per_atom": 0, "magnetic_order": "none"}, "notes_on_the_results": {"notes": ["Charges from +2 to 0 were calculated, in a supercell of 66 atoms whose images lie 10.2 Å apart. There, at one mean-value k-point, away from Γ, VASP relaxed eight defect structures with PBEsol, and then, with r²SCAN, the best at each charge that the defect held. A relaxation stops, often at its first step in the second functional, once it is predicted to gain under 4 meV more in the first or 8 meV in the second, and that gain is counted. One that runs out of steps may have up to 50 meV left. The size correction (after Kumagai and Oba) uses a static permittivity of 42. Of three sites it is on the one that is lowest at a charge of +2, by 0.13 and 0.33 eV in PBEsol. Its other charges were started only there, and on another site its levels may differ.", "VASP then ran DD-RSH-CAM on four of the defect's structures and on the perfect cell, with the atoms held. Those are the states that were stable in r²SCAN or might become so, and the hybrid hasn't tested any other charge. The valence-band top is the perfect cell's highest level, moved by r²SCAN's step from its k-point to the true top, and the gap of 4.2 eV is DD-RSH-CAM's by our DFT code. These values leave out spin–orbit coupling, which narrows the ground state's gap by 0.29 eV. DD-RSH-CAM's share of exact exchange falls from 100% at short range to 18% at long range, which is the inverse of the crystal's electronic permittivity, and is half way between at 0.4 Å. Where a band edge is made of d levels whose shell isn't full, DD-RSH-CAM's gap can be far too wide: by 1 to 3 eV in the monoxides from MnO to NiO (Liu et al., 2020, J. Phys.: Condens. Matter 32, 015502). In our tests it is 0.7 eV too wide in TiO₂, whose shell is empty, and in LiCoO₂, whose cobalt has no moment, it is 6.5 eV where HSE06 gives 4.2.", "As the Fermi level rises through the gap, the defect's charge seems to go from +2 to 0. (+2/0) lies 3.78 eV above the valence-band top and 0.39 eV below the conduction-band bottom. It takes more than one electron at once (negative U), and there the charge +1 lies 0.36 eV higher by a hydrogen-like estimate. No negative state was found to be stable in the gap.", "Counting from the valence-band top, the study from r²SCAN's energies, in HSE06's gap of 3.5 eV, has (+2/0) at 3.15 eV. That puts (+2/0) 0.38 eV below HSE06's conduction-band bottom.", "At a charge of +2, one O atom nearby moves 2.7 Å, into the empty site (so that the vacancy is then on that atom's site), and then has 1 Ti at 1.81 Å. At a charge of 0, its nearest Ti (at first 1.83 Å away) moves by under 0.05 Å on average.", "At a charge of +1, DD-RSH-CAM leaves a force of 0.8 eV/Å, net of any in the perfect cell, on an atom of a localised state that misses being stable by 0.48 eV, so that state might gain up to some tenths of an eV by relaxing.", "No run was made at a negative charge, since the search stops where PBEsol shows no level of the defect's own for more electrons, so such a state isn't ruled out.", "At a charge of +2 the vacancy has moved from the site that is named to a neighbouring one, which may be of another kind. Only the nearest neighbours are listed, so longer bonds may be left out.", "The study in r²SCAN has these doubts, which the hybrid hasn't tested. A separate search, for the crystal's neutral vacancies, which our DFT code relaxed from a learned potential's guesses, found this defect lower, with a formation energy at the valence-band top of 1.11 eV at a charge of 0, though perhaps on another site. So a stable charge or a level may be missing or wrong here.", "The remaining notes are on the crystal's structure and ground state.", "The ground state's band edges weren't searched for again with spin–orbit coupling, so its gap with that may be too wide.", "Without spin–orbit coupling, a wide gap in r²SCAN of an oxide of Bi is typically within about 10% of the measured edge of absorption."]}, "run_times": {"this_property": ["Our DFT code, r²SCAN DFPT permittivity and Born charges with their ground state (33 atoms, 3×3×3 k-mesh, further k-points of its own for the field's response): 57 s on 16 vCPUs (AMD EPYC).", "Our DFT code, RPA@r²SCAN dielectric matrix at one q-point with its ground state (33 atoms, 1 k-point, 2,224 empty bands, 100 eV screening cutoff): 82 s on 16 vCPUs (AMD EPYC).", "Our DFT code, DD-RSH-CAM single point (33 atoms, 3×3×3 k-mesh): 2.1 min on 16 vCPUs (AMD EPYC).", "Our DFT code, DD-RSH-CAM's screened stand-in single point with band energies (33 atoms, 3×3×3 k-mesh, bands at 2 k-points): 3.9 min on 16 vCPUs (AMD EPYC).", "Our DFT code, r²SCAN single point (33 atoms, 5×5×5 k-mesh): 18 s on 16 vCPUs (AMD EPYC).", "Our DFT code, HSE06 single point with band energies (33 atoms, 3×3×3 k-mesh, bands at 2 k-points): 2.4 min on 16 vCPUs (AMD EPYC).", "Our DFT code, r²SCAN single point with band energies (33 atoms, 32 k-points, bands at 4 k-points): 29 s on 4 vCPUs (AMD EPYC).", "Our DFT code, r²SCAN DFPT Γ-point phonons, permittivity and Born charges with their ground state (33 atoms, 3×3×3 k-mesh, further k-points of its own for the field's response): 3.2 min on 16 vCPUs (AMD EPYC).", "pydefect, finite-size charge corrections, 14 runs: 2 to 5 s each on 4 vCPUs, summing to 35 s.", "Its runs, timed or not, include those on the perfect crystal, and the semilocal search for the defect's structures."]}}